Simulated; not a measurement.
{"formula": "MgRh2In2", "space_group": "Imma", "property": "plasma frequency and Fermi velocity", "method": {"name": "r²SCAN", "program": "The DFT code and BoltzTraP2 26.3.1", "known_error": "In our tests on 28 metals, its plasma frequencies missed the measured ones by 13% in the median and were mostly too high, most of all in the magnets Fe and FeSn, at 1.7 and 2.6 times the measured."}, "notes": ["BoltzTraP2 interpolated the bands from 1268 irreducible k-points. The sums over the Fermi surface are at 300 K, without spin–orbit coupling. The plasma frequency is Drude's, unscreened. All electrons are taken to have one mean free path λ, which isn't calculated. Correlations that make electrons heavier are left out."], "structure": {"cell": {"a": 4.529, "b": 6.072, "c": 13.656}, "sites": [["Mg", "4e", 0, 0.25, 0.1728], ["Rh", "8h", 0, 0.0022, 0.663], ["In", "4e", 0, 0.25, 0.4974], ["In", "4e", 0, 0.25, 0.835]], "relaxed_in": "r²SCAN", "starting_structure": "a calculated one from the Alexandria database"}, "values": {"plasma_frequency_eV": 4.54, "rms_fermi_velocity_1e5_m_per_s": 7.26, "resistivity_times_mean_free_path_1e-16_ohm_m2": 18.2, "lowest_plasma_frequency_eV": 3.93, "highest_plasma_frequency_eV": 5.22, "resistivity_times_mean_free_path_along_best_axis_1e-16_ohm_m2": 14.3, "resistivity_times_mean_free_path_along_worst_axis_1e-16_ohm_m2": 22.7}, "ground_state": {"method": "r²SCAN", "program": "dft", "energy_above_hull_meV_per_atom": 11, "magnetic_order": "none"}, "notes_on_the_results": {"notes": ["The plasma frequency is 5.22 eV along a, 4.39 along c and 3.93 along b, with a root mean square of 4.54. On their own k-mesh, these sums have 0.28 states per eV and atom at the Fermi level.", "The resistivity times λ is 14.3 × 10⁻¹⁶ Ω m² along a, 19.6 along c and 22.7 along b, with a harmonic mean of 18.2."]}, "run_times": {"this_property": ["r²SCAN single point with band energies, 7 runs (10 atoms, 240 k-points): from 10 s (bands at 77 k-points) to 36 s (bands at 1,268 k-points) on 16 vCPUs (AMD EPYC), summing to 2.3 min.", "BoltzTraP2, band interpolation and Boltzmann transport, 4 runs (10 atoms, 5 bands): from 5 s (192 irreducible k-points) to 14 s (1,268 irreducible k-points) on 4 vCPUs (AMD EPYC), summing to 32 s.", "Together these used 38 vCPU-minutes."]}}